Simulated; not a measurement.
{"formula": "BaCu2Si2O7", "space_group": "Pnma", "property": "relaxed structure and formation energy", "method": {"name": "r²SCAN", "program": "dft", "known_error": "On oxides and halides in our tests, it missed measured formation enthalpies by 0.07 eV per atom and volumes by 1% on average. Its competing phases and elements may have used one too. Put on one zero, their energies agreed within 0.13 meV per atom in nine of ten, but about one magnetic run in fifty ended in another state."}, "notes": ["The hull is built from a list of measured and predicted phases of these elements, in the same method. Most of those were relaxed by a learned potential and then loosely by DFT, which in a few left the potential's cell as it was.", "In our tests the cohesive energies of 22 transition metals missed by 0.4 eV per atom on average, and a compound carries its elements' errors in proportion.", "A label such as O1 counts that element's sites, in the structure's order.", "The formation energy is relative to bcc Ba, fcc Cu, diamond Si and O₂ molecules.", "Our list of phases has no other structure of this formula, so none was compared.", "r²SCAN can choose the wrong magnetic order, or give one to a crystal that really has none."], "caution": "Some of these results are doubtful; see the notes after them.", "values": {"formation_energy_eV_per_atom": -2.368, "energy_above_hull_meV_per_atom": 6, "cohesive_energy_eV_per_atom": 5.62, "band_gap_eV": 1.81, "gap_is_direct": false, "least_direct_gap_eV": 1.84, "density_g_per_cm3": 4.6, "volume_Å3_per_atom": 13.02, "magnetic_order": "antiferromagnetic", "kind_of_order_is_decided_in_this_method": true, "net_moment_μB_per_formula_unit": 0.0, "dimensions_of_bonding": 3, "is_polar": false, "nearest_neighbours_Å": {"Si–O": 1.61, "Cu–O": 1.91, "Ba–O": 2.72}, "neighbours": {"Ba": "7 O at 2.72 to 2.91 Å [3 more O at 3.29 to 3.35 Å]", "Cu": "4 O at 1.91 to 1.97 Å [CuO₄ square]", "Si": "4 O at 1.61 to 1.66 Å [SiO₄ tetrahedron, angles 105 to 116°]", "O1": "2 Si at 1.66 Å (133° apart) and 1 Ba at 2.72 Å", "O2": "1 Si at 1.61 Å, 1 Cu at 1.91 Å (Si–O–Cu 117°) and 1 Ba at 2.75 Å", "O3": "1 Si at 1.62 Å, 1 Cu at 1.92 Å (Si–O–Cu 117°) and 2 Ba at 2.88 and 2.91 Å", "O4": "1 Si at 1.64 Å and 2 Cu at 1.95 and 1.97 Å"}, "shortest_distances_of_other_pairs_Å": {"Cu–Si": 2.93, "Si–Si": 3.05, "Cu–Cu": 3.47, "Ba–Si": 3.68, "Ba–Cu": 3.81}, "lowest_mixture_of_other_formulas": [{"formula": "BaCuSi2O6", "space_group": "I4_1/acd", "share_of_atoms": 0.833, "formation_energy_eV_per_atom": -2.695, "structure_is_from": "the Materials Project"}, {"formula": "CuO", "space_group": "C2/c", "share_of_atoms": 0.167, "formation_energy_eV_per_atom": -0.771, "structure_is_from": "the Materials Project"}], "energy_above_that_mixture_meV_per_atom": 6}, "measured": ["Measured at an unlisted temperature: a = 6.861 Å, b = 13.175 Å and c = 6.896 Å (Yamada et al., Journal of Solid State Chemistry, 2001; COD 9014892). The relaxed volume is 0.3% larger. In the measured cell, the relaxed fractional coordinates put every atom within 0.15 Å of its measured place. One Si atom's 4 nearest O in the measured crystal lie at a mean of 1.57 Å, and in the relaxed one the same atoms lie at a mean of 1.63 Å. Either the calculation or the measurement may be at fault, since published coordinates are often much less sure than the cell.", "The measured magnetic order is antiferromagnetic, at 1.5 K, by neutron diffraction, on a single crystal (Kenzelmann et al., arXiv:cond-mat/0012452, 2000).", "The measured ordered moment of its Cu atoms is 0.15 μB, at 1.5 K, by neutron diffraction, on a single crystal (Kenzelmann et al., arXiv:cond-mat/0012452, 2000).", "The measured Néel temperature is 9.2 K, by susceptibility and neutron diffraction, on a single crystal (Tsukada et al., arXiv:cond-mat/9902251, 1999).", "A real order can be non-collinear, or repeat over a longer distance than any of the few arrangements that are calculated.", "An ordered moment that is measured by neutrons includes the orbital part, and in an antiferromagnet is lowered by zero-point fluctuations of the spins, while a calculated one is the spin within a sphere.", "Measured: volume 13.04 Å³/atom (diffraction)."], "structure": {"cell": {"a": 6.854, "b": 13.147, "c": 6.939}, "sites": [["Ba", "4c", 0.0108, 0.25, 0.0393], ["Cu", "8d", 0.2241, 0.5037, 0.7882], ["Si", "8d", 0.0002, 0.634, 0.4774], ["O", "4c", 0.4044, 0.25, 0.9894], ["O", "8d", 0.0729, 0.1162, 0.7412], ["O", "8d", 0.1695, 0.1332, 0.3596], ["O", "8d", 0.1818, 0.5575, 0.5294]], "relaxed_in": "r²SCAN", "before_relaxation": {"source": "a measured one from the Crystallography Open Database", "space_group": "Pnma", "cell": {"a": 6.861, "b": 13.175, "c": 6.896}, "sites": [["Ba", "4c", 0.0115, 0.25, 0.0442], ["Cu", "8d", 0.2214, 0.5052, 0.7927], ["Si", "8d", 0.0045, 0.6337, 0.4732], ["O", "4c", 0.4225, 0.25, 0.9781], ["O", "8d", 0.0698, 0.1155, 0.7381], ["O", "8d", 0.1617, 0.1311, 0.3762], ["O", "8d", 0.1809, 0.5649, 0.5299]]}}, "notes_on_the_results": {"notes": ["DFT reaches this structure both by itself and after a learned potential has taken the relaxation's first steps. No distortion of lower symmetry was looked for, except any that an order of spins or orbitals brings, so the crystal may be unstable against one.", "Through its 7 O, Ba shares edges with 2 Ba, and corners with 6 Cu and 8 Si. Through its 4 O, Cu shares corners with 3 Ba, 2 Cu (Cu–O–Cu 126°) and 4 Si. Through its 4 O, Si shares corners with 4 Ba, 4 Cu and 1 Si (Si–O–Si 133°).", "The relaxed crystal is itself among the listed phases, one from the Materials Project, and the Materials Project or the COD lists a sample in its space group.", "The band gap is indirect, from Γ to the zone-boundary point k = (0, 0.5, 0.5). The least direct gap lies at a point near k = (0.07, 0.11, 0.44). Here k is in the reciprocal axes of the conventional cell.", "Without a U, the gap in r²SCAN of a compound with moments on an open d shell can be several times too narrow."]}, "run_times": {"relaxation_and_ground_state": ["The learned potential PET-MAD, first guess at the structure, which DFT may not use (48 atoms): 17 s on 4 vCPUs (AMD EPYC).", "r²SCAN single point, 38 runs (spin-polarised): from 10 s (48 atoms, 18 k-points, light settings) to 58 s (48 atoms, 64 k-points) on 16 vCPUs (AMD EPYC), summing to 15 min.", "r²SCAN single point (48 atoms, 18 k-points, light settings): 19 s on 4 vCPUs (AMD EPYC).", "r²SCAN relaxation, 3 runs (48 atoms, spin-polarised): from 18 s (8 k-points, 6 steps) to 64 s (36 k-points, 9 steps) on 16 vCPUs (AMD EPYC), summing to 2.2 min.", "r²SCAN single point with band energies, 2 runs (48 atoms, 64 k-points, spin-polarised): 2.1 min (bands at 38 k-points) and 2.5 min (bands at 54 k-points) on 16 vCPUs (AMD EPYC).", "Together these used 5.9 vCPU-hours."]}}